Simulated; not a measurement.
{"material": "amorphous SiO₂/largely crystalline HfO₂ with an oxide layer of 75% Ta and 25% Zr", "family": "dipole layers between amorphous silica and largely crystalline hafnia", "design": {"dopant": "Zr", "codopant": "Ta", "share": 75}, "added_cations_1e14_per_cm2": {"Ta": 5.44, "Zr": 1.81}, "method": "Learned potentials made this structure. NEP89 quenched the two films, and PET-MAD relaxed them, and then, with every mass set to 25 u, melted the middle of the stack at 5000 K, held it at 3200 K for 4.5 ps, cooled it to 1400 K in 9 ps and then to 100 K, and relaxed it. r²SCAN at 500 eV (PAW, Γ point, dipole correction) then relaxed it for up to 12 steps, towards 0.12 eV/Å. Atoms tagged 0 stayed where the potentials put them, and those tagged 2 moved as one body. The undoped stacks' and crystalline oxides' values were calculated beforehand in the DFT code, with the same PAW files. A threshold shift is the vacuum step of a blank, which is the same stack with a layer of HfO₂, less this stack's.", "check_against_measurements": "This method missed its check: for six elements, differences between mean shifts were 0.32 V off, where 0.25 was allowed and predicting no change gives 0.44. That supports a large change's direction, and not its size. The other quantities are unchecked. No measured shift was compared for Zr.", "limits": "There is no silicon channel, gate metal or fixed charge, and the layer was put at the interface by hand. The potentials have no explicit long-range electrostatics. PET-MAD's energies favour large dipoles more than r²SCAN's do, so it probably exaggerates differences between layers. The slab's free faces can set its gap. The melt's height is fixed by an assumed volume for each oxide, which the added thickness mostly repeats.", "note": "This is one small glass. Its step scatters from glass to glass by 0.6 to 1.2 V, depending on the layer, so only the mean of many is a prediction. A state's shares are as the DFT code divides it among the atoms, and another division would give other shares.", "zero_of_the_shifts": "The blank only adds HfO₂ to HfO₂, which should shift nothing, yet its vacuum step lies 0.26 ± 0.05 V from that of the stack with no layer, for an unknown cause. So the zero of these shifts is unsure by about that much, and those from the blank were mostly more negative than the measured ones. This layer's mean shift is negative from the blank and positive from the stack with no layer, so the calculation doesn't show which way it moves a threshold.", "threshold_shift_of_all_cells_V": {"mean": -0.092, "standard_error": 0.071, "cells": 126, "mean_from_the_stack_with_no_layer": 0.18}, "r2SCAN": {"vacuum_step_hafnia_less_silica_eV": -1.667, "slab_gap_eV": 3.765, "highest_filled_state_shares": {"O": 0.95, "Si": 0.0, "Hf": 0.05, "Ta": 0.0, "Zr": 0.0}, "lowest_empty_state_shares": {"O": 0.33, "Si": 0.01, "Hf": 0.02, "Ta": 0.59, "Zr": 0.04}, "threshold_shift_V": 0.123, "largest_force_left_eV_per_angstrom": 0.105, "dopants": {"Ta": {"effective_coordination_number": 5.14, "oxygen_bond_angstrom": 1.949, "share_of_its_oxygens_on_Si": 0.19, "share_of_its_oxygens_on_Hf": 0.56}, "Zr": {"effective_coordination_number": 5.65, "oxygen_bond_angstrom": 2.119, "share_of_its_oxygens_on_Si": 0.0, "share_of_its_oxygens_on_Hf": 0.75}}, "Si_O_Si_bridges": 46, "oxygens_on_one_Si": 5, "O_O_bonds": 0}, "structure_from_the_learned_potentials": {"cell_angstrom": [10.5, 10.5, 30.0], "elements": "O Si Si Si O O O Si O O O O O O O Si O O Si Si O O Si O O Si O O Si O Si O Si O Si O O O Si O O O O O Si Si O O O Si O O O O Si O O Si O O O O O Si O Si O Si Si Si O O O O O Hf O Hf O O Hf Hf Hf Hf Hf O O O Hf O O O O Hf O Hf O O O O O O O O O O O O O Hf O Hf Hf O Hf Hf O O O O Hf Hf O O O Hf O O Hf O Hf Hf Hf O O O Hf O O O O Hf O O O O O O O Ta O Ta Ta O O Ta O O O O O Ta Zr O O O Zr O O O Ta", "tags": "111010100110101011000100100011101000011111101111011010101000010100111010111121111111212121222221221212221222122122211111211122211122221122122121111111111111111111111111111", "positions_angstrom": [[0.054, 7.411, 14.082], [7.476, 9.512, 10.482], [2.457, 7.796, 11.751], [6.634, 8.382, 7.665], [7.689, 4.751, 10.998], [3.826, 2.789, 8.98], [7.806, 8.149, 11.254], [9.465, 2.589, 8.433], [0.504, 2.255, 7.969], [8.26, 6.246, 12.957], [1.496, 8.002, 10.439], [0.215, 10.23, 7.927], [5.578, 1.654, 13.325], [9.564, 5.928, 6.246], [6.392, 10.409, 11.349], [0.152, 10.073, 6.291], [2.754, 3.635, 11.16], [9.846, 4.092, 12.181], [8.408, 1.641, 5.996], [4.251, 2.934, 7.44], [5.741, 6.997, 7.667], [5.481, 4.673, 14.129], [5.97, 5.375, 7.588], [7.142, 5.053, 6.524], [5.93, 6.281, 11.633], [5.689, 0.572, 6.258], [8.088, 7.968, 7.122], [10.138, 7.206, 8.556], [10.231, 0.157, 11.178], [2.495, 6.178, 11.956], [5.962, 4.991, 10.573], [8.391, 1.663, 7.631], [4.045, 2.82, 10.588], [6.766, 9.087, 9.107], [2.854, 0.858, 6.304], [1.548, 0.157, 5.632], [4.211, 0.313, 5.588], [0.97, 0.563, 10.152], [0.546, 6.776, 9.826], [1.392, 5.795, 17.484], [5.436, 3.492, 11.165], [10.293, 9.454, 12.264], [9.612, 5.467, 16.02], [4.683, 4.481, 7.141], [8.967, 5.389, 11.732], [4.719, 8.38, 13.184], [6.318, 8.166, 13.332], [9.234, 2.525, 10.023], [3.076, 2.492, 6.379], [9.209, 2.7, 11.635], [1.605, 5.552, 9.59], [6.43, 4.784, 9.024], [9.969, 6.362, 10.948], [9.149, 4.119, 8.036], [7.089, 7.172, 12.311], [2.651, 0.53, 7.914], [4.031, 8.28, 11.702], [9.586, 7.378, 7.023], [9.504, 0.503, 5.598], [8.792, 3.213, 5.597], [6.974, 1.133, 5.408], [4.093, 1.278, 11.183], [6.045, 9.573, 6.752], [5.182, 0.582, 12.13], [5.433, 1.809, 7.295], [8.686, 4.574, 6.543], [8.866, 10.325, 10.324], [0.494, 8.932, 13.633], [2.807, 5.204, 10.665], [1.196, 0.878, 8.548], [10.09, 1.453, 12.145], [10.424, 8.464, 6.125], [6.593, 10.134, 18.903], [9.955, 10.065, 18.586], [1.6, 2.491, 20.976], [5.012, 6.65, 18.671], [10.113, 1.181, 22.777], [3.019, 3.876, 20.422], [4.946, 7.937, 20.836], [8.254, 2.395, 20.884], [4.82, 10.291, 18.081], [9.829, 3.854, 20.332], [10.146, 8.87, 20.368], [6.894, 8.731, 20.439], [6.613, 4.96, 24.166], [9.815, 7.753, 16.861], [4.865, 8.912, 24.53], [5.404, 4.615, 19.011], [4.865, 7.544, 23.06], [8.128, 4.912, 20.216], [3.109, 3.709, 22.58], [6.613, 6.427, 22.771], [10.117, 3.709, 22.583], [10.113, 4.958, 24.169], [3.111, 1.18, 22.775], [0.592, 9.42, 16.878], [4.86, 3.662, 24.53], [1.366, 8.908, 24.532], [0.576, 3.055, 16.132], [10.112, 6.428, 22.776], [5.048, 9.862, 16.059], [1.365, 3.662, 24.542], [1.362, 0.851, 24.592], [8.363, 0.855, 24.591], [3.509, 0.24, 19.6], [8.36, 6.106, 24.589], [6.62, 3.707, 22.583], [4.864, 0.853, 24.584], [4.74, 2.88, 20.953], [4.864, 2.294, 23.059], [6.621, 8.957, 22.577], [1.466, 1.149, 19.412], [1.363, 7.543, 23.057], [1.362, 6.105, 24.59], [8.364, 7.545, 23.058], [2.984, 8.929, 20.372], [2.235, 5.487, 14.972], [1.256, 10.166, 20.727], [1.587, 8.426, 18.762], [1.41, 7.626, 21.0], [10.113, 10.205, 24.163], [5.82, 3.408, 17.356], [8.434, 7.699, 21.015], [6.662, 2.32, 18.866], [3.115, 6.429, 22.775], [6.616, 10.208, 24.162], [10.115, 8.958, 22.576], [6.946, 7.256, 18.779], [8.393, 1.043, 19.117], [3.275, 5.945, 19.647], [1.362, 2.296, 23.066], [8.365, 2.298, 23.064], [3.112, 10.205, 24.162], [8.368, 3.663, 24.541], [9.661, 4.364, 18.266], [8.619, 1.867, 17.162], [3.112, 4.957, 24.167], [6.617, 1.179, 22.772], [4.834, 6.38, 16.713], [4.865, 6.105, 24.592], [8.367, 8.912, 24.533], [6.612, 3.624, 20.457], [3.112, 8.957, 22.575], [10.165, 2.08, 19.344], [3.088, 1.516, 14.949], [4.006, 3.966, 16.354], [4.129, 7.307, 14.225], [8.45, 10.131, 20.596], [6.195, 2.344, 15.483], [4.109, 5.631, 15.163], [7.397, 4.577, 17.067], [0.708, 6.559, 15.659], [1.39, 6.478, 19.171], [4.527, 1.588, 17.114], [4.137, 8.473, 18.525], [4.804, 0.946, 15.133], [4.282, 5.425, 10.079], [1.085, 4.92, 20.347], [4.59, 10.062, 13.374], [9.99, 6.934, 19.315], [2.59, 2.895, 18.687], [6.778, 3.254, 13.8], [8.71, 6.227, 17.875], [0.303, 9.893, 14.924], [2.004, 8.666, 13.048], [7.748, 2.515, 12.356], [2.427, 2.541, 16.647], [1.732, 0.68, 17.393], [1.793, 8.031, 16.109], [8.316, 3.517, 14.754], [9.28, 3.484, 16.51]]}, "structure_after_r2SCAN": {"cell_angstrom": [10.5, 10.5, 30.0], "elements": "O Si Si Si O O O Si O O O O O O O Si O O Si Si O O Si O O Si O O Si O Si O Si O Si O O O Si O O O O O Si Si O O O Si O O O O Si O O Si O O O O O Si O Si O Si Si Si O O O O O Hf O Hf O O Hf Hf Hf Hf Hf O O O Hf O O O O Hf O Hf O O O O O O O O O O O O O Hf O Hf Hf O Hf Hf O O O O Hf Hf O O O Hf O O Hf O Hf Hf Hf O O O Hf O O O O Hf O O O O O O O Ta O Ta Ta O O Ta O O O O O Ta Zr O O O Zr O O O Ta", "tags": "111010100110101011000100100011101000011111101111011010101000010100111010111121111111212121222221221212221222122122211111211122211122221122122121111111111111111111111111111", "positions_angstrom": [[-0.024, 7.348, 13.891], [7.487, 9.552, 10.453], [2.417, 7.744, 11.71], [6.634, 8.382, 7.665], [7.546, 4.59, 11.178], [3.826, 2.789, 8.98], [7.865, 8.228, 11.268], [9.465, 2.589, 8.433], [0.504, 2.255, 7.969], [8.195, 6.268, 12.923], [1.422, 7.917, 10.429], [0.215, 10.23, 7.927], [5.484, 1.614, 13.203], [9.564, 5.928, 6.246], [6.345, 10.391, 11.285], [0.152, 10.073, 6.291], [2.694, 3.581, 11.16], [9.761, 4.04, 12.241], [8.408, 1.641, 5.996], [4.251, 2.934, 7.44], [5.741, 6.997, 7.667], [5.338, 4.658, 13.933], [5.97, 5.375, 7.588], [7.142, 5.053, 6.524], [5.957, 6.38, 11.444], [5.689, 0.572, 6.258], [8.088, 7.968, 7.122], [10.138, 7.206, 8.556], [10.232, 0.165, 11.128], [2.464, 6.129, 11.945], [5.892, 4.974, 10.557], [8.391, 1.663, 7.631], [3.99, 2.784, 10.583], [6.766, 9.087, 9.107], [2.854, 0.858, 6.304], [1.548, 0.157, 5.632], [4.211, 0.313, 5.588], [0.993, 0.561, 10.14], [0.479, 6.695, 9.824], [1.253, 5.679, 17.277], [5.366, 3.476, 11.206], [10.268, 9.411, 12.136], [9.494, 5.393, 15.817], [4.683, 4.481, 7.141], [8.879, 5.317, 11.769], [4.658, 8.348, 13.111], [6.255, 8.158, 13.27], [9.265, 2.552, 10.026], [3.076, 2.492, 6.379], [9.191, 2.635, 11.644], [1.546, 5.476, 9.591], [6.43, 4.784, 9.024], [9.844, 6.23, 10.872], [9.149, 4.119, 8.036], [7.077, 7.224, 12.24], [2.651, 0.53, 7.914], [3.984, 8.231, 11.622], [9.586, 7.378, 7.023], [9.504, 0.503, 5.598], [8.792, 3.213, 5.597], [6.974, 1.133, 5.408], [4.022, 1.226, 11.098], [6.045, 9.573, 6.752], [5.107, 0.52, 12.036], [5.433, 1.809, 7.295], [8.686, 4.574, 6.543], [8.845, 10.407, 10.279], [0.432, 8.874, 13.505], [2.747, 5.145, 10.66], [1.196, 0.878, 8.548], [10.133, 1.43, 12.137], [10.424, 8.464, 6.125], [6.422, 10.064, 18.733], [9.913, 10.005, 18.416], [1.457, 2.319, 20.772], [4.868, 6.555, 18.529], [9.956, 0.999, 22.57], [2.863, 3.708, 20.221], [4.807, 7.753, 20.624], [8.084, 2.218, 20.674], [4.662, 10.218, 17.895], [9.661, 3.732, 20.148], [10.003, 8.724, 20.17], [6.756, 8.602, 20.227], [6.456, 4.778, 23.958], [9.695, 7.685, 16.649], [4.708, 8.73, 24.322], [5.261, 4.517, 18.858], [4.708, 7.362, 22.852], [7.969, 4.759, 20.146], [2.952, 3.527, 22.372], [6.456, 6.246, 22.564], [9.96, 3.527, 22.375], [9.956, 4.776, 23.961], [2.954, 0.998, 22.567], [0.5, 9.311, 16.704], [4.704, 3.481, 24.323], [1.209, 8.726, 24.324], [0.427, 2.983, 15.945], [9.955, 6.246, 22.568], [4.979, 9.816, 15.909], [1.208, 3.48, 24.335], [1.206, 0.669, 24.385], [8.206, 0.673, 24.384], [3.327, 0.119, 19.412], [8.203, 5.924, 24.382], [6.463, 3.525, 22.375], [4.707, 0.671, 24.377], [4.585, 2.701, 20.739], [4.707, 2.112, 22.851], [6.464, 8.775, 22.369], [1.276, 0.994, 19.202], [1.206, 7.361, 22.849], [1.205, 5.923, 24.382], [8.207, 7.363, 22.85], [2.83, 8.804, 20.165], [2.108, 5.414, 14.75], [1.105, 10.015, 20.542], [1.464, 8.274, 18.568], [1.256, 7.47, 20.793], [9.956, 10.023, 23.955], [5.668, 3.384, 17.154], [8.279, 7.564, 20.815], [6.561, 2.255, 18.609], [2.958, 6.247, 22.568], [6.459, 10.027, 23.954], [9.958, 8.776, 22.368], [6.809, 7.169, 18.581], [8.246, 0.941, 18.905], [3.113, 5.798, 19.45], [1.206, 2.114, 22.858], [8.208, 2.116, 22.856], [2.956, 10.023, 23.954], [8.212, 3.481, 24.333], [9.468, 4.287, 18.08], [8.509, 1.761, 16.938], [2.955, 4.776, 23.959], [6.46, 0.998, 22.564], [4.715, 6.241, 16.579], [4.708, 5.923, 24.385], [8.21, 8.73, 24.325], [6.452, 3.474, 20.254], [2.956, 8.775, 22.367], [10.005, 1.992, 19.141], [2.993, 1.456, 14.768], [3.833, 3.888, 16.149], [4.052, 7.295, 14.151], [8.326, 9.984, 20.347], [6.061, 2.378, 15.289], [3.984, 5.565, 14.99], [7.257, 4.533, 16.87], [0.606, 6.46, 15.462], [1.239, 6.321, 18.981], [4.41, 1.544, 16.948], [4.012, 8.382, 18.336], [4.716, 0.916, 14.993], [4.227, 5.362, 10.079], [0.922, 4.767, 20.147], [4.507, 10.021, 13.266], [9.836, 6.815, 19.097], [2.419, 2.769, 18.485], [6.662, 3.234, 13.554], [8.569, 6.17, 17.617], [0.192, 9.827, 14.786], [1.968, 8.636, 12.989], [7.723, 2.294, 12.28], [2.28, 2.454, 16.445], [1.647, 0.555, 17.183], [1.696, 7.927, 15.928], [8.164, 3.522, 14.567], [9.128, 3.404, 16.318]]}, "run_times": ["melt and quench of 2 cells with the learned potential PET-MAD, 64 runs (171 atoms): 2,105 to 7,622 s each on 4 vCPUs (AMD EPYC, Intel Xeon).", "r²SCAN relaxation, 127 runs (171 atoms): 131 to 678 s each on 16 vCPUs (AMD EPYC, Intel Xeon).", "HSE06 single point, 4 runs (171 atoms): 549 to 724 s each on 16 vCPUs (AMD EPYC)."]}